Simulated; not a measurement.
{"formula": "BaPt(AsO4)2", "space_group": "P-3", "property": "Bader charges", "method": {"name": "r²SCAN, with Bader's analysis of the density", "program": "our DFT code", "known_error": "In our tests on over 100 crystals, our DFT code's and VASP's mean charges of an element differed by 0.01 e in the median, and by about 0.3 e at most, in perchlorates, where our DFT code's match a calculation with all the electrons."}, "notes": ["Sites are numbered by element in the order of the structure's list, and are given only where an element's atoms differ by 0.05 e or more.", "A Bader charge is not an oxidation state: in a salt it's usually smaller, and in an alloy it also counts how the atoms share the space.", "Our own script averages the atoms' charges, and gives any maximum of the density on a bond between two like atoms of a non-metal or metalloid to those atoms.", "The values leave out spin–orbit coupling.", "The remaining notes are on the crystal's structure and ground state.", "In our tests on compounds of Rh, Ir, Pd, Pt or Au with oxygen or a halogen, the gap in r²SCAN was typically 30 to 50% narrower than HSE06's, which may itself be too wide."], "values": {"mean_charges_e": {"Ba": 1.7, "Pt": 1.77, "As": 2.78, "O": -1.13}, "charges_of_unlike_sites_e": {"O1": -1.25, "O2": -1.09}, "mean_basin_volumes_Å3": {"Ba": 24.8, "Pt": 12.1, "As": 7.9, "O": 14.4}}, "structure": {"cell": {"a": 4.941, "c": 7.956}, "sites": [["Ba", "1a", 0, 0, 0], ["Pt", "1b", 0, 0, 0.5], ["As", "2d", "1/3", "2/3", 0.2858], ["O", "2d", "1/3", "2/3", 0.0766], ["O", "6g", 0.0133, 0.3212, 0.3432]], "relaxed_in": "r²SCAN", "starting_structure": "a calculated one from the Alexandria database"}, "ground_state": {"method": "r²SCAN", "program": "our DFT code", "energy_above_hull_meV_per_atom": 26, "magnetic_order": "none"}, "run_times": {"this_property": ["Our DFT code, r²SCAN single point with Bader charges (12 atoms, 288 k-points): 19 s on 4 vCPUs (AMD EPYC)."]}}